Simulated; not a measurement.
{"reaction": "HfCl3(hmds) → HfCl3 + hmds", "what": "Loss of hmds from (bis(trimethylsilyl)amido)trichlorohafnium as a radical, in the gas", "ligands": {"hmds": "bis(trimethylsilyl)amido"}, "about": "Each species is calculated as one uncharged molecule in vacuum, in its lowest form found, whatever its form in a real solid, liquid or vapour. Molecules are chosen to fill series, and some have never been made.", "series": ["Loss of hmds from MCl3(hmds) as a radical, in the gas", "Loss of X from HfCl3X as a radical, in the gas", "Loss of hmds from Hf(hmds)Z3 as a radical, in the gas"], "method": {"program": "The DFT code, in Gaussian basis sets, with all electrons and scalar relativity (X2C).", "structures": "Shapes, conformers and spins were searched with the learned potential OrbMol-v2. The lowest few of each spin were then relaxed in PBE0-D3(BJ), which also gave the harmonic vibrations. That used x2c-TZVPPall on C and H, and the energies' basis on other atoms.", "energies": "Single points on those structures, each with a search for lower electronic states, in x2c-TZVPPall (quadruple zeta from K on) with added diffuse functions, and with no counterpoise correction. Open shells are unrestricted, and so is a singlet where that lowers it. Each species has the spin that is lowest in ωB97M-V, which is the main method. ωB97M(2) is a double hybrid. Its second-order term can fail badly for a partly filled d shell, above all in the first row.", "CCSD(T)": "On restricted Hartree–Fock orbitals, in x2c-TZVPPall, plus MP2's change on going to x2c-QZVPPall with added diffuse functions. Hf to Hg instead have cc-pwCVTZ-PP and cc-pwCVQZ-PP, with core potentials. The valence is correlated, with any shells just under it, and the rest is frozen. It isn't extrapolated to a complete basis.", "thermal_terms": "An ideal gas at 1 bar, of rigid rotors with PBE0-D3(BJ)'s unscaled harmonic vibrations. The entropy of modes under about 100 cm⁻¹ is damped by Grimme's formula. Only one conformer counts, so entropies and free energies of floppy molecules are rough. All the methods share these terms, and the spin–orbit shift.", "charges_and_bond_orders": "Intrinsic charges and spin populations come from the DFT code's own form of intrinsic atomic orbitals, and bond orders are Wiberg–Mayer indices in similar orbitals.", "spin_orbit_coupling": "Its shift is that of self-consistent two-component PBE0, in a triple-zeta basis with spin–orbit core potentials on heavy atoms. A light degenerate radical has its first-order lowering instead, and a free F, Cl or Br atom has its hydride's shift plus that lowering (an atom's from the DFT code's built-in PBE atom)."}, "check_against_measurements": "This reaction counts as unchecked, as the check had too few cases like it. On 30 measured transition metals' bond enthalpies (nearly all to F, Cl or methyl, and none of them to Zr or Hf), ωB97M-V is off by a mean of 18 kJ/mol (4.8%), and passes the marks that were set beforehand.", "check_of_the_search": "Of 139 random reactions that were searched again, with 2.5 times the effort and other random starts, 0 of 263 species and 2 of 32 saddles came out over 4 kJ/mol lower. The largest fall in a barrier was 41 kJ/mol (13%). The reaction enthalpies moved by a mean of 0.1 kJ/mol (0.04%). That leaves out 1 whose repeat hadn't ended.", "products_less_reactants": {"enthalpy_at_298_K_kJ_per_mol": {"ωB97M-V": 479.7, "PBE0-D3(BJ)": 468.0, "r²SCAN-D4": 454.1, "ωB97M(2)": 489.7, "CCSD(T)": 488.3}, "agreement": "The 5 values agree on its sign. They span 36 kJ/mol, or 7% of ωB97M-V's.", "its_parts_kJ_per_mol": {"ωB97M-V electronic energy": 489.3, "spin–orbit shift": -0.5, "PBE0-D3(BJ) zero-point energy": -10.7, "heating to 298 K": 1.6}, "PBE0-D3(BJ)_entropy_at_298_K_J_per_mol_K": 214, "ωB97M-V_Gibbs_energy_at_1_bar_kJ_per_mol": {"298 K": 416, "500 K": 372, "700 K": 329}, "D3(BJ)_dispersion's_part_of_PBE0's_value_kJ_per_mol": 37.1}, "the_broken_bond_in_PBE0-D3(BJ)": {"ligand": "hmds", "distances_Å": {"Hf–N": 1.987}, "bond_order": 1.09, "relaxed_force_constant_N_per_m": 330, "ligand's_intrinsic_charge_e": -0.24, "ligand's_Bader_charge_e": -0.51, "electronic_energy_to_part_the_unrelaxed_fragments_kJ_per_mol": 526, "their_relaxation_afterwards_kJ_per_mol": {"the rest": -33, "the ligand": -17}}, "ceilings_on_the_rate": {"method": "A rough ceiling, as no path was searched: the equilibrium constant, times the rate at which the two products would rejoin if every collision of hard spheres 5 Å across did so, and at most kT/h. A barrier to rejoining, a change of spin or the need to line up makes the real rate lower, perhaps by powers of ten. It's the forward rate alone, in the high-pressure limit, so a small molecule at a reactor's pressure can be far slower, and a surface far faster. The rates aren't checked against measurements, and an error of 10 kJ/mol changes one 8-fold at 300 °C. The methods share their entropies, whose error can be tenfold too, and isn't in the spread.", "200 °C": {"log10_of_the_rate_per_s": {"ωB97M-V": -32.1, "PBE0-D3(BJ)": -30.8, "r²SCAN-D4": -29.3, "ωB97M(2)": -33.2, "CCSD(T)": -33.1}, "spread_across_methods_in_powers_of_ten": 3.9, "in_ωB97M-V": {"set_by": "the products' parting", "ΔH_kJ_per_mol": 478, "log10_of_the_prefactor_of_exp(−ΔH/RT)_per_s": 20.6}}, "300 °C": {"log10_of_the_rate_per_s": {"ωB97M-V": -22.9, "PBE0-D3(BJ)": -21.8, "r²SCAN-D4": -20.6, "ωB97M(2)": -23.8, "CCSD(T)": -23.7}, "spread_across_methods_in_powers_of_ten": 3.2, "in_ωB97M-V": {"set_by": "the products' parting", "ΔH_kJ_per_mol": 477, "log10_of_the_prefactor_of_exp(−ΔH/RT)_per_s": 20.5}}, "400 °C": {"log10_of_the_rate_per_s": {"ωB97M-V": -16.4, "PBE0-D3(BJ)": -15.5, "r²SCAN-D4": -14.5, "ωB97M(2)": -17.2, "CCSD(T)": -17.1}, "spread_across_methods_in_powers_of_ten": 2.8, "in_ωB97M-V": {"set_by": "the products' parting", "ΔH_kJ_per_mol": 475, "log10_of_the_prefactor_of_exp(−ΔH/RT)_per_s": 20.4}}}, "species": [{"species": "HfCl3(hmds)", "name": "(bis(trimethylsilyl)amido)trichlorohafnium", "formula": "C6H18Cl3HfNSi2", "spin": "singlet", "starts_relaxed": {"by the learned potential": 32, "by DFT, until clearly higher": 2}, "in_PBE0-D3(BJ)": {"bonds_to_the_centre": [{"ligand": "Cl", "count": 2, "distances_Å": {"Hf–Cl": 2.335}, "bond_order": 0.98, "relaxed_force_constant_N_per_m": 229, "ligand's_intrinsic_charge_e": -0.36}, {"ligand": "Cl", "count": 1, "distances_Å": {"Hf–Cl": 2.322}, "bond_order": 1.06, "relaxed_force_constant_N_per_m": 239, "ligand's_intrinsic_charge_e": -0.31}, {"ligand": "hmds", "count": 1, "distances_Å": {"Hf–N": 1.987}, "bond_order": 1.09, "relaxed_force_constant_N_per_m": 330, "ligand's_intrinsic_charge_e": -0.24}], "angles_degrees": {"Cl–Hf–Cl": [105, 106, 115], "Cl–Hf–N": [108, 110, 112]}, "centre's_charge_e": {"intrinsic": 1.27, "Bader": 2.44}, "dipole_moment_D": 3.61, "highest_filled_level_eV": -7.66, "orbital_gap_eV": 6.26, "zero_point_energy_kJ_per_mol": 611.3, "entropy_at_298_K_J_per_mol_K": 663, "strongest_harmonic_infrared_bands_[cm⁻¹,km/mol]": [[379, 126], [865, 145], [888, 502], [901, 553], [1277, 150]], "atoms_Å": "Hf 0.000 0.000 0.000; Cl -1.808 1.425 0.389; Cl 1.708 0.731 1.393; Cl 0.879 0.098 -2.164; C -2.994 -3.473 0.311; Si -1.601 -2.640 -0.615; C -0.718 -3.824 -1.758; C -2.421 -1.315 -1.667; N -0.432 -1.882 0.467; Si 0.435 -2.821 1.696; C 2.220 -2.982 1.169; C 0.270 -1.976 3.353; C -0.258 -4.548 1.908; H -3.339 -2.848 1.138; H -2.722 -4.450 0.709; H -3.836 -3.614 -0.371; H -1.427 -4.315 -2.429; H -0.179 -4.602 -1.215; H 0.005 -3.281 -2.370; H -1.756 -0.654 -2.228; H -2.997 -1.860 -2.422; H -3.122 -0.705 -1.097; H 2.711 -2.012 1.077; H 2.782 -3.571 1.898; H 2.288 -3.489 0.204; H 0.752 -2.580 4.126; H 0.726 -0.986 3.372; H -0.784 -1.871 3.622; H -0.317 -5.122 0.983; H 0.420 -5.082 2.580; H -1.242 -4.540 2.376"}}, {"species": "HfCl3", "name": "hafnium trichloride", "formula": "Cl3Hf", "spin": "doublet", "⟨S²⟩_in_ωB97M-V": 0.751, "starts_relaxed": {"by the learned potential": 16, "by DFT, until clearly higher": 5}, "in_PBE0-D3(BJ)": {"bonds_to_the_centre": [{"ligand": "Cl", "count": 3, "distances_Å": {"Hf–Cl": 2.307}, "bond_order": 1.06, "relaxed_force_constant_N_per_m": 251, "ligand's_intrinsic_charge_e": -0.33}], "angles_degrees": {"Cl–Hf–Cl": [120]}, "centre's_charge_e": {"intrinsic": 1.0, "Bader": 1.93}, "centre's_intrinsic_spin_population": 1.05, "dipole_moment_D": 0.0, "highest_filled_level_eV": -6.13, "orbital_gap_eV": 3.63, "zero_point_energy_kJ_per_mol": 8.3, "entropy_at_298_K_J_per_mol_K": 347, "strongest_harmonic_infrared_bands_[cm⁻¹,km/mol]": [[393, 173]], "atoms_Å": "Hf 0.000 0.000 0.000; Cl 0.525 -2.243 0.124; Cl -2.089 0.659 -0.722; Cl 1.567 1.585 0.594"}}, {"species": "hmds", "name": "bis(trimethylsilyl)aminyl radical", "formula": "C6H18NSi2", "smiles": "C[Si](C)(C)[N][Si](C)(C)C", "spin": "doublet", "⟨S²⟩_in_ωB97M-V": 0.754}], "run_times": ["search over shapes, conformers and spins, with the learned potential OrbMol-v2, 3 runs (4 to 31 atoms): 13 to 262 s each on 4 vCPUs (AMD EPYC, Intel Xeon).", "PBE0-D3(BJ) relaxations and vibrations, in the DFT code (31 atoms): 877 s on 16 vCPUs (AMD EPYC).", "single points in four functionals, with PBE0's charges and bond orders, in the DFT code (31 atoms): 302 s on 16 vCPUs (AMD EPYC).", "PBE0-D3(BJ) relaxations and vibrations, in the DFT code (4 atoms): 500 s on 4 vCPUs (AMD EPYC).", "single points in four functionals, with PBE0's charges and bond orders, in the DFT code (4 atoms): 69 s on 4 vCPUs (AMD EPYC).", "PBE0-D3(BJ) relaxations and vibrations, in the DFT code (27 atoms): 251 s on 8 vCPUs (AMD EPYC).", "single points in four functionals, with PBE0's charges and bond orders, in the DFT code (27 atoms): 218 s on 8 vCPUs (AMD EPYC).", "PBE0 single points without and with spin–orbit coupling, in the DFT code (31 atoms): 37 s on 16 vCPUs (AMD EPYC).", "CCSD(T) in a triple-zeta basis, and MP2 in a quadruple-zeta one, in the DFT code, 2 runs (27 to 31 atoms): 74 to 80 s each on one H200.", "PBE0 single points without and with spin–orbit coupling, in the DFT code (4 atoms): 28 s on 4 vCPUs (AMD EPYC).", "CCSD(T) in a triple-zeta basis, and MP2 in a quadruple-zeta one, in the DFT code (4 atoms): 118 s on 8 vCPUs (AMD EPYC).", "PBE0 single points without and with spin–orbit coupling, in the DFT code (27 atoms): 136 s on 8 vCPUs (AMD EPYC).", "PBE0-D3(BJ) single points of the two unrelaxed fragments, in the DFT code (27 atoms): 29 s on 8 vCPUs (AMD EPYC)."]}